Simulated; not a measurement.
{"formula": "ScFe4As12", "space_group": "Im-3", "property": "altermagnetism and spin splitting", "method": {"name": "r²SCAN", "program": "dft", "known_error": "Its classing of a given order agreed with a second analysis for all 137 antiferromagnets in our tests, so it is as sure as the calculated order and structure."}, "notes": ["In the calculated order, spins are opposed in all of the Fe–Fe pairs at 4.13 Å and in none at 5.84 Å. The real crystal's pattern can be another.", "The remaining notes are on the crystal's structure and ground state.", "r²SCAN puts the magnetic metals Cr, Fe and Co too low in energy beside many of their compounds, so one that has been made can seem unstable, most of all where that element is among its competing phases.", "r²SCAN can give a metal moments that are too large, or that the real one lacks, and can choose the wrong order."], "caution": "The crystal's structure or ground state is in some doubt; see the notes after the results.", "structure": {"cell": {"a": 8.265}, "sites": [["Sc", "2a", 0, 0, 0], ["Fe", "8c", 0.25, 0.25, 0.25], ["As", "24g", 0, 0.1524, 0.34]], "relaxed_in": "r²SCAN", "starting_structure": "a calculated one from the Alexandria database"}, "values": {"is_altermagnet": false, "largest_spin_moment_within_a_sphere_μB": 0.73, "best_other_order_less_best_altermagnet_meV_per_magnetic_atom": -12}, "ground_state": {"method": "r²SCAN", "program": "dft", "energy_above_hull_meV_per_atom": 65, "magnetic_order": "antiferromagnetic", "kind_of_order_is_decided_in_this_method": false}, "notes_on_the_results": {"notes": ["It isn't an altermagnet, since a translation takes one spin's atoms to the other's, which makes the two spins' bands the same at every k-point. Of the orders that were searched, the best altermagnet lies 12 meV per Fe higher. That compares the best order of each sort on the structure and k-points of the search's rougher runs, and so leaves out what each gains by relaxing.", "The remaining notes are on the crystal's structure and ground state.", "The magnetic order is undecided, since the lowest states are too close to rank with confidence."]}}